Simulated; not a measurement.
{"formula": "Ba2LaUO6", "space_group": "I4/m", "property": "phonon spectrum", "method": {"name": "harmonic phonons by finite displacements in r²SCAN+U", "program": "Our DFT code for the forces and phonopy 4.13 for the interpolation, with our own scripts for the force constants and sums", "known_error": "In our tests of r²SCAN, 11 of 136 crystals with a measured structure had an imaginary mode, and in 7 crystals whose lowest mode was at 20i to 73i cm⁻¹, VASP's lay within 9 cm⁻¹ of it."}, "notes": ["The force constants are from frozen waves at 8 distinct wavevectors, on a superlattice that is at least 12 Å across.", "Its magnetic state has less symmetry than its space group, as has any distortion that comes with it, which can split modes, and where it makes two kinds of one named point, the softer is listed.", "The LO–TO splitting is from Born charges and ε∞ found by perturbation theory in our DFT code with PBEsol+U, on the crystal as relaxed in PBEsol+U, with a U of 4 eV on uranium, so the longitudinal modes and the highest frequency are less sure than the rest.", "The zone's boundary is listed only where a wave doubles the cell.", "The dispersion's lines are in the reciprocal axes of the conventional cell, and run from Γ up to the wave that doubles the primitive cell. A point with * is interpolated, which is least sure for the lowest branches, and can make a real mode imaginary. At ζ = 0 the longitudinal modes have their shift for that direction. The moments make some equivalent directions unlike. Each line is only one of those, and its indices don't say which.", "A negative frequency is an imaginary one.", "Wavevectors q are in the reciprocal axes of the conventional cell.", "The vibrations are calculated without spin–orbit coupling, which can shift them with such heavy atoms.", "The remaining notes are on the crystal's structure and ground state.", "The ground state's moments on uranium are the spins alone, without the orbital moments that spin–orbit coupling brings. The real moments on uranium, and their order, may be quite different, or they may vanish.", "In our tests on UO₂, CeO₂ and CeF₃, the gap in r²SCAN+U was about 1 to 3 eV too narrow (against the measured gaps in Chen and Kaltsoyannis, J. Phys. Chem. C 126, 11426, 2022; Lukens et al., Chemical Science, 2023; and Itoh et al., Journal of Luminescence, 2009).", "With spin–orbit coupling a gap in r²SCAN+U is usually too narrow, so it needn't be nearer the real one than the gap without.", "r²SCAN+U can choose the wrong magnetic order, or give one to a crystal that really has none."], "caution": "Some of these results are doubtful; see the notes after them.", "structure": {"cell": {"a": 6.241, "c": 9.056}, "sites": [["Ba", "4d", 0, 0.5, 0.25], ["La", "2a", 0, 0, 0], ["U", "2b", 0, 0, 0.5], ["O", "4e", 0, 0, 0.2619], ["O", "8h", 0.1978, 0.331, 0]], "relaxed_in": "r²SCAN+U (U = 1 eV on uranium)", "starting_structure": "a calculated one from the Alexandria database"}, "values": {"has_imaginary_modes": true, "most_imaginary_frequency_cm-1": -89, "most_imaginary_at": "Γ", "highest_frequency_cm-1": 720, "optical_frequencies_at_gamma_cm-1": [-89, -89, 74, 74, 95, 96, 96, 107, 153, 153, 180, 187, 187, 235, 243, 245, 250, 250, 293, 293, 341, 391, 412, 424, 424, 458, 720], "frequencies_at_zone_boundary_cm-1": {"q = (1/2, 1/2, 0)": [-63, 63, 66, 72, 73, 76, 87, 92, 97, 100, 135, 150, 161, 168, 195, 197, 217, 226, 244, 256, 274, 296, 331, 349, 406, 428, 449, 458, 594, 705], "q = (1/2, 0, 1/2)": [-41, 33, 59, 65, 68, 71, 88, 90, 96, 109, 135, 142, 154, 165, 187, 198, 201, 242, 256, 261, 277, 287, 334, 349, 374, 391, 445, 463, 651, 694], "q = (0, 0, 1)": [31, 31, 51, 51, 76, 76, 77, 105, 123, 127, 127, 144, 144, 163, 202, 214, 221, 221, 244, 244, 259, 259, 342, 368, 407, 424, 424, 466, 623, 694]}, "dispersion_cm-1": {"(ζ, 0, 0)": {"ζ = 0": [-89, -89, 0, 0, 0, 74, 95, 96, 96, 105, 107, 153, 176, 180, 187, 193, 235, 243, 245, 250, 284, 293, 293, 341, 391, 412, 424, 459, 592, 720], "ζ = 1/2*": [-41, 43, 62, 68, 70, 80, 82, 94, 95, 104, 108, 141, 150, 182, 197, 204, 219, 223, 240, 258, 270, 304, 336, 342, 374, 410, 446, 461, 620, 712], "ζ = 1": [31, 31, 51, 51, 76, 76, 77, 105, 123, 127, 127, 144, 144, 163, 202, 214, 221, 221, 244, 244, 259, 259, 342, 368, 407, 424, 424, 466, 623, 694]}, "(ζ, ζ, 0)": {"ζ = 0": [-89, -89, 0, 0, 0, 74, 95, 96, 96, 105, 107, 153, 176, 180, 187, 193, 235, 243, 245, 250, 284, 293, 293, 341, 391, 412, 424, 459, 592, 720], "ζ = 1/4*": [-79, 38, 44, 52, 74, 77, 87, 87, 97, 103, 113, 142, 159, 180, 193, 202, 211, 226, 238, 262, 279, 318, 324, 327, 398, 410, 433, 459, 601, 716], "ζ = 1/2": [-63, 63, 66, 72, 73, 76, 87, 92, 97, 100, 135, 150, 161, 168, 195, 197, 217, 226, 244, 256, 274, 296, 331, 349, 406, 428, 449, 458, 594, 705]}, "(0, 0, ζ)": {"ζ = 0": [-89, -89, 0, 0, 0, 74, 74, 95, 96, 96, 126, 153, 153, 187, 187, 200, 243, 245, 250, 250, 289, 293, 293, 341, 391, 412, 424, 424, 630, 720], "ζ = 1/2*": [-54, -54, 48, 48, 73, 73, 88, 90, 90, 90, 141, 156, 156, 160, 200, 200, 215, 225, 250, 250, 279, 279, 326, 360, 397, 424, 424, 430, 643, 698], "ζ = 1": [31, 31, 51, 51, 76, 76, 77, 105, 123, 127, 127, 144, 144, 163, 202, 214, 221, 221, 244, 244, 259, 259, 342, 368, 407, 424, 424, 466, 623, 694]}}, "density_of_states": {"bin_width_cm-1": 40, "percent_of_modes": [2, 15, 15, 8, 9, 8, 10, 4, 6, 4, 5, 5, 0, 0, 0, 3, 1, 3], "percent_imaginary": 3.3}, "mean_frequency_cm-1": null, "zero_point_energy_meV_per_atom": null, "vibrational_entropy_J_per_K_mol_atoms": null, "isochoric_heat_capacity_J_per_K_mol_atoms": null}, "ground_state": {"method": "r²SCAN+U", "program": "our DFT code", "energy_above_hull_meV_per_atom": 8, "magnetic_order": "antiferromagnetic", "kind_of_order_is_decided_in_this_method": false}, "notes_on_the_results": {"notes": ["There are imaginary modes at 7 of the 8 wavevectors that were calculated. The lowest calculated mode is 89i cm⁻¹ at Γ. It has 86% of its kinetic energy on O and 14% on Ba. O moves furthest. So the crystal would distort at 0 K, unless zero-point motion prevents it. Heat can make such a structure stable, which harmonic phonons can't show.", "The optical frequencies at Γ are without the shift of the longitudinal modes, which takes none above the highest.", "The sums over the modes don't count as values, since they need every mode to be real. With every imaginary mode, which is 3.3% of all, taken as a real one of the same size, the sums over the zone give a mean frequency of 231 cm⁻¹, a zero-point energy of 43.0 meV per atom, and at 298 K an entropy of 31.1 and a heat capacity of 21.8 J/(K·mol of atoms). The lowest gap in the spectrum runs from 466 to 592 cm⁻¹.", "The forces are those of its calculated antiferromagnetic order at 0 K.", "The remaining notes are on the crystal's structure and ground state.", "The crystal lies 8 meV per atom above another structure of this formula, one built by analogy with a form of Ba₂PrNbO₆, in space group R-3.", "The magnetic order is undecided, since the lowest states are too close to rank with confidence.", "The gap depends on the order: in r²SCAN+U and on the same k-points, another state, with a net moment of 1.0 μB per formula unit, has a gap that is 0.07 eV narrower."]}, "run_times": {"this_property": ["Our DFT code, r²SCAN+U single point, 153 runs (spin-polarised): from 31 s (20 atoms, 96 k-points) to 9.7 min (40 atoms, 48 k-points) on 16 vCPUs, summing to 7.4 h.", "Our DFT code, PBEsol+U single point, 4 runs (20 atoms, spin-polarised): from 57 s (18 k-points, light settings) to 96 s (32 k-points) on 4 vCPUs (Intel Xeon), summing to 4.7 min.", "Our DFT code, PBEsol+U single point (20 atoms, 108 k-points, spin-polarised): 45 s on 16 vCPUs (Intel Xeon).", "Our DFT code, PBEsol+U search for the lowest filling of the orbitals, 2 runs (20 atoms, 12 k-points, spin-polarised, light settings): 29 s to 1.7 min each on 4 vCPUs (Intel Xeon).", "Our DFT code, PBEsol+U relaxation (20 atoms, 32 k-points, spin-polarised, 6 steps): 5.2 min on 16 vCPUs (Intel Xeon).", "Our DFT code, PBEsol+U single point with band energies, 2 runs (20 atoms, 108 k-points, spin-polarised): 18 s (bands at 29 k-points) and 95 s (bands at 133 k-points) on 16 vCPUs.", "Our DFT code, PBEsol+U DFPT permittivity and Born charges with their ground state (20 atoms, 32 k-points, spin-polarised): 96 s on 16 vCPUs (AMD EPYC).", "phonopy, phonon spectrum and thermal properties from given force constants (10 atoms): 4 s on 4 vCPUs (Intel Xeon).", "phonopy, phonon density of states from given force constants (10 atoms): 3 s on 4 vCPUs (Intel Xeon).", "phonopy, phonon dispersion from given force constants (10 atoms): 2 s on 4 vCPUs (Intel Xeon).", "Together these used 121 vCPU-hours."]}}